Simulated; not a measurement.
{"formula": "CrPt3", "space_group": "Pm-3m", "property": "surface energy and work function", "of": {"face": "(1 1 1)", "termination": "CrPt3, with CrPt3 at 2.25 Å beneath it as cut"}, "method": {"name": "r²SCAN on a slab", "program": "dft", "known_error": "In our r²SCAN tests on four faces of Fe and Ni, work functions were 0.25 to 1.0 eV too low, and Fe's mean surface energy matched measurement; other magnets' are untested."}, "notes": ["The slab was started in the crystal's magnetic order, and no other was tried at the face.", "The surface stress is rough: in our test on one face of a metal, it went from 0.8 to 1.9 N/m with the mesh and the thickness.", "The moments are sizes, for each element's outermost atoms, however deep those lie. Each is within a sphere whose radius is about 0.4 of its atom's shortest bond, so a change in that bond at the face changes the value by that alone.", "The cut breaks 22.8 Cr–Pt (2.74 to 2.79 Å) and 22.8 Pt–Pt (2.75 to 2.77 Å) bonds per nm², for the two new faces together.", "The slab is bare and stoichiometric. A learned potential (PET-OMat) chose its cut and starting positions, from which r²SCAN relaxed it. A reconstruction may have been missed, and no other thickness was tried.", "The values leave out spin–orbit coupling.", "The remaining notes are on the crystal's structure and ground state.", "A non-collinear magnetic order, of which none was calculated, may be lower.", "r²SCAN can give a metal moments that are too large, or that the real one lacks, and can choose the wrong order."], "caution": "The crystal's structure or ground state is in some doubt; see the notes after the results.", "values": {"surface_energy_J_per_m2": 1.85, "work_function_eV": 5.23, "tensile_surface_stress_averaged_over_directions_N_per_m": 3.2, "outer_atoms_move_out_from_slab_middle_A": {"Cr": 0.03, "Pt": -0.02}, "moment_within_spheres_of_topmost_atoms_μB": {"Cr": 3.48}, "their_moment_within_spheres_in_the_crystal_μB": {"Cr": 3.14}}, "structure": {"cell": {"a": 3.9}, "sites": [["Cr", "1a", 0, 0, 0], ["Pt", "3c", 0, 0.5, 0.5]], "relaxed_in": "r²SCAN", "starting_structure": "a measured one from the Crystallography Open Database", "slab": {"atoms": 80, "thickness_A": 11.3, "surface_cell": {"a": 5.5, "b": 19.15, "gamma": 90.0}}}, "ground_state": {"method": "r²SCAN", "program": "dft", "energy_above_hull_meV_per_atom": 0, "magnetic_order": "antiferromagnetic", "kind_of_order_is_decided_in_this_method": false}, "notes_on_the_results": {"notes": ["The remaining notes are on the crystal's structure and ground state.", "Learned potentials relaxed some other structures of this formula and put them higher, and DFT didn't calculate them, so one may still be lower.", "The magnetic order is undecided, since the lowest states are too close to rank with confidence.", "In its magnetic order, a distortion strains the crystal by up to 0.5% and shifts atoms by up to 0.04 Å, which is averaged out in the structure that is given."]}, "run_times": {"this_property": ["The learned potential PET-OMat, first guess at the structure, which DFT may not use (16 atoms): 10 s on 4 vCPUs (Intel Xeon).", "The learned potential PET-OMat, screening and relaxations of candidate slabs, 3 runs (at most 96 atoms): from 24 s (1 face) to 45 s (5 faces) on 16 vCPUs, summing to 97 s.", "r²SCAN relaxation in a fixed cell, 4 runs (spin-polarised, cell with vacuum, 4 steps): from 77 s (16 atoms, 100 k-points) to 83 min (80 atoms, 14 k-points) on 16 vCPUs (AMD EPYC), summing to 1.9 h.", "r²SCAN single point, 2 runs (spin-polarised, cell with vacuum): 11 min (64 atoms, 40 k-points) and 20 min (80 atoms, 30 k-points) on 32 vCPUs (AMD EPYC).", "r²SCAN single point, 5 runs (16 atoms, spin-polarised): from 46 s (196 k-points, cell with vacuum) to 19 min (870 k-points) on 16 vCPUs, summing to 27 min.", "Together these used 55 vCPU-hours.", "These runs were for 4 cuts of its faces together."]}}